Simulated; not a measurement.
{"formula": "Sc2Fe", "space_group": "C2/m", "property": "Bader charges", "method": {"name": "r²SCAN, with Bader's analysis of the density", "program": "our DFT code", "known_error": "In our tests on over 100 crystals, our DFT code's and VASP's mean charges of an element differed by 0.01 e in the median, and by about 0.3 e at most, in perchlorates, where our DFT code's match a calculation with all the electrons."}, "notes": ["Sites are numbered by element in the order of the structure's list, and are given only where an element's atoms differ by 0.05 e or more.", "A Bader charge is not an oxidation state: in a salt it's usually smaller, and in an alloy it also counts how the atoms share the space.", "Our own script averages the atoms' charges, and gives any maximum of the density on a bond between two like atoms of a non-metal or metalloid to those atoms.", "Electrons between the atoms, as in an electride, count as an atom's unless the density has a maximum there.", "The remaining notes are on the crystal's structure and ground state.", "r²SCAN puts the magnetic metals Cr, Fe and Co too low in energy beside many of their compounds, so one that has been made can seem unstable, most of all where that element is among its competing phases.", "r²SCAN can give a metal moments that are too large, or that the real one lacks, and can choose the wrong order."], "caution": "The crystal's structure or ground state is in some doubt; see the notes after the results.", "structure": {"cell": {"a": 11.151, "b": 3.476, "c": 7.631, "beta": 125.07}, "sites": [["Sc", "4i", 0.0857, 0, 0.369], ["Sc", "4i", 0.3293, 0, 0.9198], ["Fe", "4i", 0.3893, 0, 0.3347]], "relaxed_in": "r²SCAN", "starting_structure": "a guess, made by putting other elements into a known structure and scaling its cell"}, "values": {"mean_charges_e": {"Sc": 1.06, "Fe": -2.12}, "charges_of_unlike_sites_e": {"Sc1": 1.22, "Sc2": 0.9}, "mean_basin_volumes_Å3": {"Sc": 16.1, "Fe": 28.4}}, "ground_state": {"method": "r²SCAN", "program": "our DFT code", "energy_above_hull_meV_per_atom": 117, "magnetic_order": "antiferromagnetic"}, "notes_on_the_results": {"notes": ["The remaining notes are on the crystal's structure and ground state.", "Another structure of this formula, one built by analogy in space group C2/m too but with its atoms arranged differently, lies 9 meV per atom below the crystal."]}, "run_times": {"this_property": ["Our DFT code, r²SCAN single point with Bader charges (12 atoms, 432 k-points, spin-polarised): 1.9 min on 16 vCPUs (Intel Xeon)."]}}